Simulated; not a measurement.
{"formula": "NaYMgCl6", "space_group": "P-31c", "property": "spin–orbit splittings at the band edges", "method": {"name": "r²SCAN with spin–orbit coupling", "program": "dft", "known_error": "In our tests on 11 semiconductors with no atom heavier than tellurium, r²SCAN's split-off energies were typically 5% under the measured ones (in Carrier and Wei, arXiv:cond-mat/0403409), while its gaps are usually too narrow, and its spin splittings have had only one test against measurement (Sakano et al., arXiv:1205.3005)."}, "notes": ["The bands, and so the gap, were made self-consistent with spin–orbit coupling, with no atom moved.", "The crystal has an inversion, which with time reversal keeps every level twofold, so no band's spins are split.", "Coordinates of k are in the reciprocal axes of the conventional cell.", "The remaining notes are on the crystal's structure and ground state.", "The gap of a halide in r²SCAN+rVV10 is typically 25 to 35% too narrow, by our tests."], "structure": {"cell": {"a": 6.579, "c": 12.012}, "sites": [["Na", "2b", 0, 0, 0], ["Y", "2c", "1/3", "2/3", 0.25], ["Mg", "2d", "2/3", "1/3", 0.25], ["Cl", "12i", 0.0156, 0.3615, 0.6302]], "relaxed_in": "r²SCAN+rVV10", "starting_structure": "a calculated one from the Alexandria database"}, "values": {"r²SCAN_gap_without_the_coupling_eV": 5.47, "r²SCAN_gap_with_the_coupling_eV": 5.45, "valence_top_at": "Γ", "conduction_bottom_at": "near k = (0.67, −0.33, 0.17)", "valence_spin_splitting_meV": 0, "valence_spin_splitting_coefficient_α_eV_Å": 0, "conduction_spin_splitting_meV": 0, "conduction_spin_splitting_coefficient_α_eV_Å": 0}, "ground_state": {"method": "r²SCAN+rVV10", "program": "dft", "energy_above_hull_meV_per_atom": 1, "magnetic_order": "none"}, "notes_on_the_results": {"notes": ["Without the coupling, neither edge is a threefold level that lies clear of the other bands, so no split-off energy is given."]}, "run_times": {"this_property": ["r²SCAN single point, 2 runs (18 atoms): 6 s (32 k-points) and 12 s (108 k-points) on 4 vCPUs.", "r²SCAN single point with band energies (18 atoms, 32 k-points, bands at 31 k-points): 6 s on 16 vCPUs (AMD EPYC).", "r²SCAN single point with band energies (18 atoms, 32 k-points, bands at 18 k-points): 12 s on 4 vCPUs (Intel Xeon).", "r²SCAN+SOC single point with band energies (18 atoms, 32 k-points, with a search for the band edges over many further k-points): 11 s on 16 vCPUs (AMD EPYC).", "Together these used 6.5 vCPU-minutes."]}}